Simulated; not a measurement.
{"formula": "NaCu2HfCl8", "space_group": "P-1", "property": "magnetic ground state among collinear orders", "method": {"name": "r²SCAN+rVV10", "program": "dft", "known_error": "On insulators without a U in our tests, it told rightly whether a magnet has a net moment or is an antiferromagnet in 124 of 135, missed measured ordered moments by 0.4 μB on average, and gave an order to 9 of 22 that really have none. Its competing phases and elements may have used any of our builds. Put on one zero, their energies agreed within 0.13 meV per atom in nine of ten, but about one magnetic run in fifty ended in another state."}, "notes": ["The moments are spins alone, and a site's is that within a sphere whose radius is about 0.4 of its atom's shortest bond.", "A label such as Cl2 counts that element's sites, in the structure's order.", "The values with spin–orbit coupling rest on a further run, with no atom moved and the spins started along c. All the others leave it out.", "r²SCAN binds monovalent Cu in halides too weakly against divalent Cu and the metal, by 0.3 to 0.5 eV for each Cu atom in our tests against measurement. So it makes the real CuCl, CuBr and CuI unstable, and halides with less Cu too stable.", "Without a U, the gap in r²SCAN+rVV10 of a compound with moments on an open d shell can be several times too narrow."], "caution": "Some of these results are doubtful; see the notes after them.", "values": {"magnetic_order": "antiferromagnetic", "kind_of_order_is_decided_in_this_method": true, "net_moment_μB_per_formula_unit": 0.0, "site_moments_μB": {"Cu": [0.35, -0.35], "Cl2": [0.09, -0.09]}, "with_spin_orbit": {"sizes_of_spin_moments_μB": {"Cu": 0.34}}, "without_it_on_the_same_k_points": {"sizes_of_spin_moments_μB": {"Cu": 0.35}}, "list_of_orders": [{"order": "the ground state's order (spins opposed in none of the Cu–Cu pairs at 2.95 Å, none at 4.91 Å, all at 6.31 Å and none at 6.82 Å)", "energy_meV_per_magnetic_atom": -1.5}, {"order": "spins opposed in none of the Cu–Cu pairs at 2.95 Å, none at 4.91 Å, none at 6.31 Å and all at 6.82 Å", "energy_meV_per_magnetic_atom": -1.3}, {"order": "spins opposed in none of the Cu–Cu pairs at 2.95 Å, all at 4.91 Å, all at 6.31 Å and none at 6.82 Å", "energy_meV_per_magnetic_atom": -0.2}, {"order": "spins opposed in none of the Cu–Cu pairs at 2.95 Å, all at 4.91 Å, none at 6.31 Å and all at 6.82 Å", "energy_meV_per_magnetic_atom": -0.2}, {"order": "parallel spins", "energy_meV_per_magnetic_atom": 0}, {"order": "spins opposed in all of the Cu–Cu pairs at 2.95 Å, none at 4.91 Å, all at 6.31 Å and none at 6.82 Å", "energy_meV_per_magnetic_atom": 79}]}, "structure": {"cell": {"a": 6.306, "b": 6.819, "c": 7.619, "alpha": 80.19, "beta": 90.29, "gamma": 64.3}, "sites": [["Na", "1a", 0, 0, 0], ["Cu", "2i", 0.0116, 0.4257, 0.1952], ["Hf", "1b", 0, 0, 0.5], ["Cl", "2i", 0.2155, 0.2352, 0.4588], ["Cl", "2i", 0.2348, 0.2617, 0.9758], ["Cl", "2i", 0.2601, 0.7605, 0.3126], ["Cl", "2i", 0.2714, 0.7601, 0.7632]], "relaxed_in": "r²SCAN+rVV10", "starting_structure": "a calculated one from the Alexandria database"}, "ground_state": {"method": "r²SCAN+rVV10", "program": "dft", "energy_above_hull_meV_per_atom": 33}, "notes_on_the_results": {"notes": ["By their coarse meshes of k-points, the list's energies can be several meV off.", "Spins are parallel out to 4.91 Å, and opposed in all of the Cu–Cu pairs at 6.31 Å and in all at 6.68 Å. The spins form alternating (100) layers, 5.7 Å apart.", "This is the lowest state found from 23 collinear starts. The list's distances and energies, per Cu, are from rougher runs with fewer k-points, on the structure relaxed from parallel spins. With the full k-points, and relaxed only where that promised a gain, this state lies 1.5 meV per Cu below parallel spins. Relaxing this order promised next to no gain, so its structure is the one to which the parallel start relaxed. The list leaves out further states, from +0.3 up. In the list, the state at +79 is a metal."]}}